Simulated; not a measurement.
{"formula": "SrAg8In4", "space_group": "I4/mmm", "property": "plasma frequency and Fermi velocity", "method": {"name": "r²SCAN", "program": "The DFT code and BoltzTraP2 26.3.1", "known_error": "In our tests on 28 metals, its plasma frequencies missed the measured ones by 13% in the median and were mostly too high, most of all in the magnets Fe and FeSn, at 1.7 and 2.6 times the measured."}, "notes": ["BoltzTraP2 interpolated the bands from 3534 irreducible k-points. The sums over the Fermi surface are at 300 K, without spin–orbit coupling. The plasma frequency is Drude's, unscreened. All electrons are taken to have one mean free path λ, which isn't calculated. Correlations that make electrons heavier are left out."], "structure": {"cell": {"a": 9.707, "c": 5.76}, "sites": [["Sr", "2a", 0, 0, 0], ["Ag", "8i", 0.3532, 0, 0], ["Ag", "8j", 0.2833, 0.5, 0], ["In", "8f", 0.25, 0.25, 0.25]], "relaxed_in": "r²SCAN", "starting_structure": "a calculated one from the Alexandria database"}, "values": {"plasma_frequency_eV": 5.4, "rms_fermi_velocity_1e5_m_per_s": 8.77, "resistivity_times_mean_free_path_1e-16_ohm_m2": 15.9, "lowest_plasma_frequency_eV": 4.84, "highest_plasma_frequency_eV": 6.36, "resistivity_times_mean_free_path_along_best_axis_1e-16_ohm_m2": 11.8, "resistivity_times_mean_free_path_along_worst_axis_1e-16_ohm_m2": 19.2}, "ground_state": {"method": "r²SCAN", "program": "dft", "energy_above_hull_meV_per_atom": 70, "magnetic_order": "none"}, "notes_on_the_results": {"notes": ["The plasma frequency is 4.84 eV in the ab plane and 6.36 along c, with a root mean square of 5.40. On their own k-mesh, these sums have 0.30 states per eV and atom at the Fermi level.", "The resistivity times λ is 19.2 × 10⁻¹⁶ Ω m² in the ab plane and 11.8 along c, with a harmonic mean of 15.9."]}, "run_times": {"this_property": ["r²SCAN single point with band energies (13 atoms, 160 k-points, bands at 36 k-points): 44 s on 4 vCPUs (Intel Xeon).", "r²SCAN single point with band energies, 15 runs (13 atoms, 160 k-points): from 20 s (bands at 84 k-points) to 69 s (bands at 320 k-points) on 16 vCPUs (Intel Xeon), summing to 11 min.", "BoltzTraP2, band interpolation and Boltzmann transport, 5 runs (13 atoms, 8 bands): from 13 s (36 irreducible k-points) to 22 s (1,269 irreducible k-points) on 4 vCPUs (AMD EPYC), summing to 82 s.", "BoltzTraP2, band interpolation and Boltzmann transport (13 atoms, 8 bands, 3,534 irreducible k-points): 65 s on 32 vCPUs (Intel Xeon).", "Together these used 3.7 vCPU-hours."]}}